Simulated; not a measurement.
{"formula": "Li10N3Br", "space_group": "P-6m2", "property": "Raman spectrum", "method": {"name": "harmonic modes at Γ, from force constants, Born charges and Raman tensors by perturbation theory in r²SCAN, with Placzek's formula for a powder's areas at 532 nm and 300 K, off resonance", "program": "The DFT code, with our own scripts for the modes, their symmetries and their areas", "known_error": "In our tests on 40 insulators, half of 110 measured Raman lines were met within 1.4%, and nine in ten within 7%; the line of largest area was the one that is measured strongest in 8 of 10 crystals (whose spectra we took from memory), and no efficiency was set against a measured one."}, "notes": ["Strongest means of largest area. Widths aren't calculated, and a narrow line may stand taller.", "Only a few kinds of bond are examined in naming a mode's motion, so it may also stretch others.", "Stability away from Γ wasn't calculated.", "The remaining notes are on the crystal's structure and ground state.", "The gap in r²SCAN is typically 20 to 30% too narrow, by our tests."], "caution": "Some of these results are doubtful; see the notes after them.", "structure": {"cell": {"a": 7.363, "c": 3.846}, "sites": [["Li", "1a", 0, 0, 0], ["Li", "3j", 0.1653, 0.8347, 0], ["Li", "3j", 0.5547, 0.4453, 0], ["Li", "3k", 0.8415, 0.1585, 0.5], ["N", "3j", 0.8419, 0.1581, 0], ["Br", "1d", "1/3", "2/3", 0.5]], "relaxed_in": "r²SCAN", "starting_structure": "a calculated one from the Materials Project"}, "values": {"lines_allowed_by_symmetry": 17, "strongest_line_cm-1": 549, "strongest_line_percent_of_area": 42, "strongest_line_efficiency_1e-9_per_cm_per_sr": 180, "total_efficiency_1e-9_per_cm_per_sr": 420, "lines": [{"frequency_cm-1": 66, "symmetry": "E′", "area_percent_of_strongest": 13, "kinetic_energy_and_motion": "Br 58%, Li 30%"}, {"frequency_cm-1": 122, "symmetry": "E″", "area_percent_of_strongest": 35, "kinetic_energy_and_motion": "Li 72%, N 28%"}, {"frequency_cm-1": 230, "symmetry": "E′", "area_percent_of_strongest": "<1", "kinetic_energy_and_motion": "Li 96%"}, {"frequency_cm-1": 258, "symmetry": "E″", "area_percent_of_strongest": "<1", "kinetic_energy_and_motion": "Li 100%"}, {"frequency_cm-1": 273, "symmetry": "E′", "area_percent_of_strongest": 2, "kinetic_energy_and_motion": "Li 84%, N 16%"}, {"frequency_cm-1": 310, "symmetry": "E′", "area_percent_of_strongest": "<1", "kinetic_energy_and_motion": "Li 98%"}, {"frequency_cm-1": 312, "symmetry": "A1′", "area_percent_of_strongest": 3, "kinetic_energy_and_motion": "Li 90%"}, {"frequency_cm-1": 314, "symmetry": "E″", "area_percent_of_strongest": 2, "kinetic_energy_and_motion": "Li 56%, N 44%"}, {"frequency_cm-1": 399, "symmetry": "A1′", "area_percent_of_strongest": 36, "kinetic_energy_and_motion": "Li 89%"}, {"frequency_cm-1": 405, "symmetry": "E′", "area_percent_of_strongest": 4, "kinetic_energy_and_motion": "Li 61%, N 39%"}, {"frequency_cm-1": 460, "symmetry": "E′", "area_percent_of_strongest": 2, "kinetic_energy_and_motion": "Li 56%, N 44%; stretches Li–N"}, {"frequency_cm-1": 506, "symmetry": "E′", "area_percent_of_strongest": 1, "kinetic_energy_and_motion": "Li 52%, N 48%"}, {"frequency_cm-1": 549, "symmetry": "A1′", "area_percent_of_strongest": 100, "kinetic_energy_and_motion": "N 79%, Li 21%"}, {"frequency_cm-1": 567, "symmetry": "A1′", "area_percent_of_strongest": 31, "kinetic_energy_and_motion": "Li 100%"}, {"frequency_cm-1": 637, "symmetry": "E′", "area_percent_of_strongest": "<1", "kinetic_energy_and_motion": "Li 86%; stretches Li–N"}, {"frequency_cm-1": 649, "symmetry": "E′", "area_percent_of_strongest": 4, "kinetic_energy_and_motion": "Li 99%; stretches Li–N"}, {"frequency_cm-1": 692, "symmetry": "E″", "area_percent_of_strongest": "<1", "kinetic_energy_and_motion": "Li 72%, N 28%; stretches Li–N"}], "optical_modes_by_where_symmetry_allows_them": {"Raman": "4A1′ + 4E″", "infrared": "5A2″", "Raman and infrared": "9E′", "neither Raman nor infrared": "4A2′"}, "mean_electronic_permittivity": 4.48}, "ground_state": {"method": "r²SCAN", "program": "dft", "energy_above_hull_meV_per_atom": 0, "magnetic_order": "none"}, "notes_on_the_results": {"notes": ["In the vibration at 549 cm⁻¹, with the largest move of an atom taken as 0.1 Å, the first-order changes of length include −0.07 to +0.10 Å for Li–N (1.92 to 2.06 Å long, and changing most at 2.02).", "For the three strongest lines, the sites with at least 15% of the kinetic energy are: N (79%) in the A1′ line at 549 cm⁻¹; Li2 (57%) and Li3 (32%) in the A1′ line at 399 cm⁻¹; Li3 (31%), Li2 (28%) and N (28%) in the E″ line at 122 cm⁻¹. An element's sites are numbered in the structure's order.", "With a least direct gap of only 2.23 eV in r²SCAN, the Raman strengths are rough, and in our test a gap of 1.2 eV gave ZnO the wrong strongest line. They grow fast as a gap narrows, so any error in the gap shows in them, and a laser of 2.33 eV that is near the real gap, or above it, gives other strengths, by resonance.", "The lowest frequency is too near zero to tell whether the crystal would distort, since for such a vibration a real one under 31 cm⁻¹ can't be told from an imaginary one.", "Polar modes are given at their transverse frequencies, with only the Raman area that is scattered within about 15 cm⁻¹ of those. Their longitudinal and oblique waves scatter at other frequencies, up to 749 cm⁻¹, and are left out of the lines, the total and the shares.", "An imaginary mode, A2″ at 18i cm⁻¹, isn't Raman-active, and so isn't among the lines."]}, "run_times": {"this_property": ["r²SCAN DFPT Γ-point phonons, permittivity and Born charges with their ground state (14 atoms, 112 k-points, further k-points of its own for the field's response): 23 s on 16 vCPUs (AMD EPYC).", "r²SCAN DFPT Raman tensors and χ⁽²⁾ with their ground state (14 atoms, 54 k-points, 112-point k-mesh for the density and further k-points of its own for the field's response): 52 s on 16 vCPUs (AMD EPYC).", "Together these used 20 vCPU-minutes."]}}